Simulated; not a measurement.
{"formula": "InCrVF6", "space_group": "P312", "property": "infrared spectrum", "method": {"name": "r²SCAN+U (U = 1 eV on Cr and 1 eV on V), from the harmonic vibrations at Γ and the Born charges, with those charges from Berry phases, and with the electronic permittivity in HSE06", "program": "dft", "known_error": "In our tests of r²SCAN on 200 measured infrared and Raman lines of 41 crystals, half of the frequencies were within 1.6% and nine in ten within 7%, soft ones worst, but no intensity was compared with a measurement; none of those tests was on a magnet."}, "notes": ["In our tests HSE06's electronic permittivity was 5% below the measured one in MnO, and 7 to 25% below PBEsol+U's in four oxides.", "By symmetry, the optical modes are 3A1, seen in Raman spectra alone; 5A2, seen in infrared spectra alone; and 8E, seen in both Raman and infrared spectra.", "Only a few kinds of bond are examined in naming a mode's motion, so it may also stretch others.", "The lines are at their harmonic, transverse frequencies. Stability away from Γ wasn't calculated. Intensities are areas, averaged over directions and for a mole of the formula as it's written. A relative one has the largest as 100, and is null where symmetry forbids the line. Brackets give the direction of the field that is absorbed. Only the main shares of the kinetic energy are given.", "The remaining notes are on the crystal's structure and ground state.", "In our tests on five chlorides and bromides, the gap in r²SCAN with a U was up to 1.5 eV too narrow. We have tested no fluoride, whose gap may be several eV too narrow.", "r²SCAN+U can choose the wrong magnetic order, or give one to a crystal that really has none."], "caution": "The crystal's structure or ground state is in some doubt; see the notes after the results.", "structure": {"cell": {"a": 5.359, "c": 5.927}, "sites": [["In", "1a", 0, 0, 0], ["Cr", "1d", "1/3", "2/3", 0.5], ["V", "1f", "2/3", "1/3", 0.5], ["F", "6l", 0.0229, 0.3783, 0.3214]], "relaxed_in": "r²SCAN+U (U = 1 eV on Cr and 1 eV on V)", "starting_structure": "a calculated one from the Alexandria database"}, "values": {"infrared_active_lines": 13, "strongest_line_cm-1": 494, "its_intensity_km_per_mol": 920, "total_intensity_km_per_mol": 2441, "highest_polar_longitudinal_frequency_cm-1": 571, "lines": [{"frequency_cm-1": 57, "symmetry": "E (⊥ c)", "relative_intensity": 7, "raman_active": true, "kinetic_energy": "In 65%, F 20%"}, {"frequency_cm-1": 58, "symmetry": "A2 (∥ c)", "relative_intensity": 14, "raman_active": false, "kinetic_energy": "In 65%, F 23%"}, {"frequency_cm-1": 119, "symmetry": "A2 (∥ c)", "relative_intensity": 0, "raman_active": false, "kinetic_energy": "F 84%"}, {"frequency_cm-1": 141, "symmetry": "E (⊥ c)", "relative_intensity": 0, "raman_active": true, "kinetic_energy": "F 99%"}, {"frequency_cm-1": 192, "symmetry": "A2 (∥ c)", "relative_intensity": 2, "raman_active": false, "kinetic_energy": "F 42%, V 31%, Cr 28%"}, {"frequency_cm-1": 206, "symmetry": "A1", "relative_intensity": null, "raman_active": true, "kinetic_energy": "F 100%"}, {"frequency_cm-1": 214, "symmetry": "E (⊥ c)", "relative_intensity": 2, "raman_active": true, "kinetic_energy": "F 91%"}, {"frequency_cm-1": 290, "symmetry": "E (⊥ c)", "relative_intensity": 2, "raman_active": true, "kinetic_energy": "F 45%, V 29%, Cr 26%"}, {"frequency_cm-1": 317, "symmetry": "E (⊥ c)", "relative_intensity": 7, "raman_active": true, "kinetic_energy": "F 96%"}, {"frequency_cm-1": 372, "symmetry": "A2 (∥ c)", "relative_intensity": 6, "raman_active": false, "kinetic_energy": "F 70%, V 30%"}, {"frequency_cm-1": 394, "symmetry": "E (⊥ c)", "relative_intensity": 56, "raman_active": true, "kinetic_energy": "F 67%, V 32%"}, {"frequency_cm-1": 396, "symmetry": "A1", "relative_intensity": null, "raman_active": true, "kinetic_energy": "F 100%"}, {"frequency_cm-1": 409, "symmetry": "E (⊥ c)", "relative_intensity": 12, "raman_active": true, "kinetic_energy": "F 97%", "motion": "stretches Cr–F"}, {"frequency_cm-1": 490, "symmetry": "A2 (∥ c)", "relative_intensity": 58, "raman_active": false, "kinetic_energy": "Cr 49%, F 47%", "motion": "stretches Cr–F"}, {"frequency_cm-1": 492, "symmetry": "A1", "relative_intensity": null, "raman_active": true, "kinetic_energy": "F 100%", "motion": "stretches Cr–F"}, {"frequency_cm-1": 494, "symmetry": "E (⊥ c)", "relative_intensity": 100, "raman_active": true, "kinetic_energy": "F 52%, Cr 48%", "motion": "stretches Cr–F"}]}, "ground_state": {"method": "r²SCAN+U", "program": "dft", "energy_above_hull_meV_per_atom": 43, "magnetic_order": "ferromagnetic", "kind_of_order_is_decided_in_this_method": false}, "notes_on_the_results": {"notes": ["The Born charges, as means over directions and each element's atoms, are 1.81 for In, 3.16 for Cr, 2.05 for V and −1.17 for F. A line's dipole needn't follow from the mean Born charges, since their principal values run from 1.46 to 2.51 for In, from 1.55 to 2.30 for V and from −1.80 to −0.48 for F.", "The remaining notes are on the crystal's structure and ground state.", "The magnetic order is undecided, since the lowest states are too close to rank with confidence.", "The gap depends on the order: in r²SCAN+U and on the same k-points, another state, with opposed spins and no net moment, has a gap that is 0.16 eV wider."]}, "run_times": {"this_property": ["r²SCAN+U finite-difference Γ-point phonons with their ground state, 2 runs (9 atoms, spin-polarised): 2.7 min (192 k-points) and 11 min (9×9×9 k-mesh) on 16 vCPUs (Intel Xeon).", "r²SCAN+U single point with Berry-phase polarisation (9 atoms, 7×7×7 k-mesh, spin-polarised): 42 s on 4 vCPUs (Intel Xeon).", "r²SCAN+U single point with Berry-phase polarisation, 9 runs (9 atoms, 7×7×7 k-mesh, spin-polarised): 32 to 60 s each on 16 vCPUs, summing to 6.6 min.", "HSE06 single point (9 atoms, 4×4×4 k-mesh, spin-polarised): 34 s on 16 vCPUs (Intel Xeon).", "HSE06 DFPT permittivity and Born charges with their ground state (9 atoms, 4×4×4 k-mesh, further k-points of its own for the field's response, spin-polarised): 3.4 min on 32 vCPUs (Intel Xeon).", "Together these used 7.3 vCPU-hours."]}}